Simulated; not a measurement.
{"formula": "CaNi2O4", "space_group": "C2/c", "property": "Bader charges", "method": {"name": "r²SCAN+U (U = 2.4 eV on Ni), with Bader's analysis of the density", "program": "our DFT code", "known_error": "In our tests on over 100 crystals, our DFT code's and VASP's mean charges of an element differed by 0.01 e in the median, and by about 0.3 e at most, in perchlorates, where our DFT code's match a calculation with all the electrons."}, "notes": ["A Bader charge is not an oxidation state: in a salt it's usually smaller, and in an alloy it also counts how the atoms share the space.", "Our own script averages the atoms' charges, and gives any maximum of the density on a bond between two like atoms of a non-metal or metalloid to those atoms.", "The remaining notes are on the crystal's structure and ground state.", "In our tests on oxides, the gap in r²SCAN with a U missed measured ones by 0.5 eV on average, and was about as often too wide as too narrow.", "r²SCAN+U can choose the wrong magnetic order, or give one to a crystal that really has none."], "caution": "The crystal's structure or ground state is in some doubt; see the notes after the results.", "values": {"mean_charges_e": {"Ca": 1.58, "Ni": 1.43, "O": -1.11}, "mean_basin_volumes_Å3": {"Ca": 12.0, "Ni": 8.3, "O": 12.3}}, "structure": {"cell": {"a": 7.713, "b": 8.817, "c": 5.886, "beta": 129.21}, "sites": [["Ca", "4e", 0, 0.3872, 0.25], ["Ni", "4a", 0, 0, 0], ["Ni", "4c", 0.25, 0.25, 0], ["O", "8f", 0.0158, 0.2125, 0.0001], ["O", "8f", 0.2338, 0.0368, 0.9062]], "relaxed_in": "r²SCAN+U (U = 2.4 eV on Ni)", "starting_structure": "a calculated one from the Materials Project"}, "ground_state": {"method": "r²SCAN+U", "program": "our DFT code", "energy_above_hull_meV_per_atom": 83, "magnetic_order": "antiferromagnetic"}, "notes_on_the_results": {"notes": ["The remaining notes are on the crystal's structure and ground state.", "The crystal's relaxation began in space group P-1 with 14 atoms in the primitive cell, and ended within 0.03 Å of the higher symmetry of space group C2/c.", "Another structure of this formula, one from the Materials Project in space group Pnma, lies 74 meV per atom below the crystal."]}, "run_times": {"this_property": ["Our DFT code, r²SCAN+U single point with Bader charges (14 atoms, 294 k-points, spin-polarised): 55 s on 16 vCPUs (AMD EPYC)."]}}